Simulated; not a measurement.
{"formula": "La2GeBr2", "space_group": "P-3m1", "property": "refractive index and optical absorption", "method": {"name": "r²SCAN+rVV10 by independent particles, moved to HSE06's gap, without excitons, local fields, phonons or spin–orbit coupling", "program": "dft", "known_error": "In our tests on 54 crystals with direct gaps over 1.2 eV, it missed the refractive index measured below the gap by 3% on average, while Abbe numbers were about a quarter too high, and absorption near the edge was often only half the measured."}, "notes": ["Local fields would lower the index and the absorption most for light polarised perpendicular to its layers. In our tests on four layered semiconductors, that index less the one within the layers was 0.2 to 0.6 too high, so a large birefringence may be half the real one, and a small one many times too small or of the wrong sign. r²SCAN+rVV10 misplaces the f levels of La, so the transitions from or to them are unreliable."], "caution": "Some of these results are doubtful; see the notes after them.", "structure": {"cell": {"a": 4.416, "c": 9.852}, "sites": [["La", "2d", "1/3", "2/3", 0.1728], ["Ge", "1a", 0, 0, 0], ["Br", "2d", "1/3", "2/3", 0.6493]], "relaxed_in": "r²SCAN+rVV10", "starting_structure": "a calculated one, made by putting other elements into a structure from the Materials Project or the Crystallography Open Database and relaxing it with the learned potential PET-OMat"}, "values": {"refractive_index_at_long_wavelengths": 3.26, "electronic_permittivity": 10.6, "refractive_index_at_589_nm": 2.73, "refractive_index_at_589_nm_by_polarisation": {"across c": 2.43, "along c": 3.28}, "birefringence_at_long_wavelengths": 0.73, "birefringence_at_589_nm": 0.847, "abbe_number": null, "onset_of_direct_absorption_at_1_per_μm_eV": 0.81, "onset_above_band_gap_eV": 0.13, "onset_of_direct_absorption_at_10_per_μm_eV": 0.93, "direct_absorption_at_589_nm_per_μm": 23, "efficiency_of_an_ideal_solar_cell_0.5_μm_thick_by_direct_absorption_percent": 19.8}, "ground_state": {"method": "r²SCAN+rVV10", "program": "dft", "energy_above_hull_meV_per_atom": 0, "magnetic_order": "none"}, "notes_on_the_results": {"notes": ["Every transition is moved up by 0.19 eV, which makes the least direct gap 0.81 eV, as in HSE06. The band gap in HSE06 is 0.68 eV, and without phonons nothing is absorbed between the two.", "The transition across r²SCAN+rVV10's least direct gap, at M, is weak: its Kane energy 2|p|²/m is 0.94 eV, as a mean over polarisations (1.4 across c and 0.00 along c). No transition at that point up to 3.0 eV higher has a mean Kane energy of 1 eV.", "Some polarisation reaches 1 per μm at 0.81 eV, and at 1.14 eV all of them do, a spread of 0.33 eV. By axis, it is first reached at 0.81 eV across c and 1.14 eV along c.", "Up to 8 eV, the mean ε₂, smoothed by 0.1 eV, has peaks of 10 at 1.1 eV, 5.3 at 3.0 eV, 7.7 at 4.8 eV and 7.5 at 6.6 eV.", "Light of 589 nm lies above the direct gap, so the index there is the real part of a complex one, which we haven't tested and which can change fast with the wavelength. The mean index doesn't rise from 656 nm to 486, where it is 2.67 and 2.29, so it has no Abbe number.", "Sunlight (AM1.5G) offers 61.1 mA/cm² above the band gap of 0.68 eV, of which a film 500 nm thick on a mirror, with no reflection at its front, absorbs 53.6 by direct transitions. With only the radiative loss of a perfect absorber with that gap, a film's efficiency would be 19.8%.", "Spin–orbit coupling, which is left out, narrows the band gap by 0.05 eV, and may move the onsets by as much.", "The onsets share the error of HSE06's gap. In our tests on 27 semiconductors to which it gave under 1 eV, HSE06 missed the measured gap by 0.2 eV on average.", "The remaining notes are on the crystal's structure and ground state.", "At its size, the gap in r²SCAN+rVV10 is typically 20 to 40% too narrow, by our tests, and can be under half the real one."]}, "run_times": {"this_property": ["HSE06 single point with band energies (5 atoms, 108 k-points, bands at 5 k-points): 19 s on 16 vCPUs (AMD EPYC).", "r²SCAN+rVV10 single point with independent-particle optics (5 atoms, 243 k-points, 79 bands, k·p interpolation between the k-points): 18 s on 4 vCPUs (AMD EPYC).", "r²SCAN+rVV10 single point with independent-particle optics (5 atoms, 243 k-points, 1 k-point for the optics, 33 empty bands): 9 s on 4 vCPUs (AMD EPYC).", "Together these used 6.9 vCPU-minutes."]}}